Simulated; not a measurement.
{"formula": "Ag3CrF7", "space_group": "Cm", "property": "surface energy and work function", "of": {"face": "(1 0 0)", "terminations": ["half a plane of F, with 2 F at 1.25 Å and F at 1.52 Å beneath it as cut", "half a plane of F, with F at 0.10 Å beneath it as cut"]}, "method": {"name": "r²SCAN on a slab", "program": "dft", "known_error": "In our r²SCAN tests on four faces of Fe and Ni, work functions were 0.25 to 1.0 eV too low, and Fe's mean surface energy matched measurement; other magnets' are untested."}, "notes": ["The slab was started in the crystal's magnetic order, and no other was tried at the face.", "The surface stress is rough: in our test on one face of a metal, it went from 0.8 to 1.9 N/m with the mesh and the thickness.", "The moments are sizes, for each element's outermost atoms, however deep those lie. Each is within a sphere whose radius is about 0.4 of its atom's shortest bond, so a change in that bond at the face changes the value by that alone.", "The cut leaves half of one plane on each side, and a face that ends in a whole plane can have very different values.", "The cut breaks 13.8 Ag–F (2.37 to 2.54 Å) and 2.3 Cr–F (1.90 Å) bonds per nm², besides 2.3 Ag–F (2.75 Å) contacts, for the two new faces together.", "The slab's two sides differ, so its energy and stress are their means, and any pair of numbers is in the order of the terminations.", "The slab's atoms weren't shaken in DFT, so any distortion that orders the orbitals at the face may have been missed. In our tests with a U on six faces whose ions have a choice of orbitals, shaking lowered two surface energies, by 12 and 23%.", "The slab is bare and stoichiometric. A learned potential (PET-OMat) chose its cut and starting positions, from which r²SCAN relaxed it, with its middle held. A reconstruction may have been missed, and no other thickness was tried.", "The remaining notes are on the crystal's structure and ground state.", "Without a U, r²SCAN can turn an insulating oxide or halide with moments into a metal.", "r²SCAN can give a metal moments that are too large, or that the real one lacks, and can choose the wrong order."], "caution": "Some of these results are doubtful; see the notes after them.", "values": {"mean_surface_energy_J_per_m2": 0.42, "work_function_eV": [7.16, 6.49], "mean_tensile_surface_stress_averaged_over_directions_N_per_m": 0.5, "outer_atoms_move_out_from_slab_middle_A": [{"F": -1.16}, {"F": 0.06}], "moment_within_spheres_of_topmost_atoms_μB": [{"Cr": 2.02}, {"Cr": 2.22}], "their_moment_within_spheres_in_the_crystal_μB": [{"Cr": 2.15}, {"Cr": 2.15}]}, "structure": {"cell": {"a": 8.043, "b": 7.359, "c": 5.89, "beta": 121.73}, "sites": [["Ag", "2a", 0, 0, 0], ["Ag", "4b", -0.0002, 0.245, 0.5836], ["Cr", "2a", 0.4995, 0, 0.0771], ["F", "2a", 0.3556, 0, 0.2458], ["F", "2a", 0.6184, 0, 0.8703], ["F", "2a", 0.9945, 0, 0.3836], ["F", "4b", 0.1574, 0.317, 0.3076], ["F", "4b", 0.3405, 0.1897, 0.8473]], "relaxed_in": "r²SCAN", "starting_structure": "a calculated one from the Alexandria database", "slab": {"atoms": 88, "thickness_A": 13.7, "surface_cell": {"a": 7.36, "b": 11.78, "gamma": 90.0}}}, "ground_state": {"method": "r²SCAN", "program": "dft", "energy_above_hull_meV_per_atom": 25, "magnetic_order": "ferromagnetic"}, "notes_on_the_results": {"notes": ["Relaxing forms new Ag–F bonds of 2.03 Å in place of severed ones.", "It moves F atoms by up to 2.0 Å, so the values are of a face that has rearranged, and may no longer end as it was cut.", "In r²SCAN+U (U = 1 eV on Cr) the crystal is a metal. Here it's relaxed and cut without the U, which our slabs keep only for closed shells, or for magnets with a clear gap. The slab's d or f electrons may still have settled in other orbitals than the crystal's, which isn't checked directly.", "Another cut of this face gives 0.2 J/m², as the mean of its two sides.", "The remaining notes are on the crystal's structure and ground state.", "The crystal lies 25 meV per atom above another structure of this formula, one built by analogy with a form of Ag₂NiCrF₇, in space group Cmmm.", "The ground state's Fermi level lies about 0.2 eV below a gap of about 1.7 eV, with 1 hole between them for every 11 atoms."]}, "run_times": {"this_property": ["The learned potential PET-OMat, first guess at the structure, which DFT may not use (11 atoms): 11 s on 4 vCPUs (AMD EPYC).", "The learned potential PET-OMat, screening and relaxations of candidate slabs, 3 runs (at most 96 atoms): from 2.0 min (1 face) to 5.1 min (13 faces) on 16 vCPUs, summing to 9.7 min.", "r²SCAN relaxation in a fixed cell, 6 runs (spin-polarised, cell with vacuum): from 3.5 min (33 atoms, 42 k-points, 9 steps) to 11 min (88 atoms, 20 k-points, 7 steps) on 16 vCPUs, summing to 39 min.", "r²SCAN single point, 11 runs (spin-polarised): from 69 s (11 atoms, 1,300 k-points) to 9.6 min (22 atoms, 728 k-points) on 16 vCPUs, summing to 46 min.", "Together these used 25 vCPU-hours.", "These runs were for 6 cuts of its faces together."]}}